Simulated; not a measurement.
{"formula": "Sr2ScSbO6", "space_group": "I4/m", "property": "Mössbauer parameters", "of": {"nucleus": "121Sb"}, "method": {"name": "r²SCAN", "program": "dft", "known_error": "In our tests its isomer shifts missed 16 measured ones by 0.5 mm/s on average, and its quadrupole couplings missed 83 measured ones of various elements, three of them Sb's, by 10% in the median."}, "notes": ["The parameters are for atoms at rest. Velocities are for the γ ray of 37.13 keV. The coupling is eQVzz, for the ground level's tabulated quadrupole moment Q of −543 mb (Stone, IAEA, INDC(NDS)-0833, 2021).", "The isomer shift is against InSb, from the density at the nucleus by a straight line that is fitted to the measured shifts of 16 sites. In our tests that line put InSb itself at +0.47 mm/s, and not at zero. How well it ranks similar crystals hasn't been tested.", "Spin–orbit coupling is left out, which can move the gradients at and beside Sb. In our tests it moved some heavy elements' by next to nothing, and Bi's in Bi₂Se₃ by over half.", "The remaining notes are on the crystal's structure and ground state.", "The gap in r²SCAN is typically 20 to 30% too narrow, by our tests."], "structure": {"cell": {"a": 5.662, "c": 8.126}, "sites": [["Sr", "4d", 0, 0.5, 0.25], ["Sc", "2a", 0, 0, 0], ["Sb", "2b", 0, 0, 0.5], ["O", "4e", 0, 0, 0.2562], ["O", "8h", 0.2138, 0.2997, 0]], "relaxed_in": "r²SCAN", "starting_structure": "a calculated one from the Open Quantum Materials Database"}, "values": {"sites": {"Sb": {"isomer_shift_mm_per_s": 8.68, "quadrupole_coupling_mm_per_s": -0.36, "Vzz_1e21_V_per_m2": 0.82, "asymmetry": 0, "Vzz_axis": "along c (towards a neighbouring O)"}}}, "ground_state": {"method": "r²SCAN", "program": "dft", "energy_above_hull_meV_per_atom": 0, "magnetic_order": "none"}, "notes_on_the_results": {"notes": ["By Löwdin's projections, Sb's valence shell holds 0.91 s and 1.79 p electrons, of which the p orbital along the axis of Vzz holds 0.60 electrons, and the two across it 0.60 each on average. These counts move charge from anions to cations, so they compare only between sites with like neighbours, and to about 0.03 electron. In our tests an imbalance of under 0.2 electron followed the gradient poorly. In a few test crystals an s electron was worth about −19 mm/s of shift, and a p electron +1."]}, "run_times": {"this_property": ["r²SCAN single point with electric field gradients (10 atoms, 300 k-points): 9 s on 4 vCPUs (AMD EPYC).", "r²SCAN single point (10 atoms, 300 k-points): 12 s on 4 vCPUs (AMD EPYC).", "Together these used 84 vCPU-seconds."]}}